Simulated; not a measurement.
{"formula": "La2CoIr3Si4", "space_group": "P-4m2", "property": "relaxed structure and formation energy", "method": {"name": "r²SCAN", "program": "dft", "known_error": "On magnetic metals in our tests, it missed measured formation enthalpies by 0.08 eV per atom and volumes by 2% on average. Its competing phases and elements may have used any of our builds. Put on one zero, their energies agreed within 0.13 meV per atom in nine of ten, but about one magnetic run in fifty ended in another state."}, "notes": ["A learned potential took the relaxation's first steps, and DFT finished it. No distortion of lower symmetry was looked for, except any that an order of spins or orbitals brings, so the crystal may be unstable against one.", "The values with spin–orbit coupling rest on a further run, with no atom moved and the spins started along c. All the others leave it out.", "The hull is built from a list of measured and predicted phases of these elements, in the same method. Most of those were relaxed by a learned potential and then loosely by DFT, which in a few left the potential's cell as it was.", "In our tests the cohesive energies of 22 transition metals missed by 0.4 eV per atom on average, and a compound carries its elements' errors in proportion.", "The states at the Fermi level are averaged over about 0.1 eV.", "A label such as Ir1 counts that element's sites, in the structure's order.", "The formation energy is relative to double hcp La, ferromagnetic fcc Co (lower in r²SCAN than its usual form), fcc Ir and diamond Si.", "r²SCAN puts the magnetic metals Cr, Fe and Co too low in energy beside many of their compounds, so one that has been made can seem unstable, most of all where that element is among its competing phases. In our tests, the formation energies of CoSb, Co₂P, Zr₂Co, HfCo₂, FeGe, FeSi and Cr₃Si lay about 0.1 to 0.2 eV per atom above measured ones, but those of Pt's alloys with Cr or Fe (CrPt₃, FePt, FePt₃ and Fe₃Pt) lay about as far below.", "r²SCAN can give a metal moments that are too large, or that the real one lacks, and can choose the wrong order."], "values": {"formation_energy_eV_per_atom": -0.958, "energy_above_hull_meV_per_atom": 49, "cohesive_energy_eV_per_atom": 6.22, "band_gap_eV": 0.0, "states_at_fermi_level_per_eV_per_atom": 0.6, "unenhanced_sommerfeld_coefficient_mJ_per_K2_per_mol_of_atoms": 1.42, "density_g_per_cm3": 9.81, "volume_Å3_per_atom": 17.37, "magnetic_order": "antiferromagnetic", "kind_of_order_is_decided_in_this_method": true, "net_moment_μB_per_formula_unit": 0.0, "formation_energy_with_spin_orbit_eV_per_atom": -0.956, "band_gap_with_spin_orbit_eV": 0.0, "states_at_fermi_level_with_spin_orbit_per_eV_per_atom": 0.57, "dimensions_of_bonding": 3, "is_polar": false, "nearest_neighbours_Å": {"Co–Si": 2.41, "Ir–Si": 2.41, "La–Ir": 3.22}, "neighbours": {"La": "6 Ir (4 at 3.22 and 2 at 3.23 Å), 2 Co at 3.23 Å and 8 Si (4 at 3.23 and 4 at 3.24 Å) [1 more Si at 3.61 Å]", "Co": "4 Si at 2.41 Å, 4 Ir at 2.98 Å and 4 La at 3.23 Å", "Ir1": "4 Si at 2.41 Å, 4 Co at 2.98 Å and 4 La at 3.23 Å", "Ir2": "5 Si (4 at 2.45 and 1 at 2.48 Å) and 4 La at 3.22 Å", "Si1 and Si2": "4 Ir at 2.45 Å, 4 Si at 2.98 Å and 4 La at 3.23 Å", "Si3": "2 Co at 2.41 Å, 3 Ir (2 at 2.41 and 1 at 2.48 Å) and 4 La at 3.24 Å [1 more La at 3.61 Å]"}, "shortest_distances_of_other_pairs_Å": {"Ir–Ir": 3.88}, "lowest_mixture_of_other_formulas": [{"formula": "LaIr2Si2", "space_group": "I4/mmm", "share_of_atoms": 0.667, "formation_energy_eV_per_atom": -1.125, "structure_is_from": "the Materials Project"}, {"formula": "La2Co3IrSi4", "space_group": "P-4m2", "share_of_atoms": 0.333, "formation_energy_eV_per_atom": -0.77, "structure_is_by_analogy": true}], "energy_above_that_mixture_meV_per_atom": 49}, "structure": {"cell": {"a": 4.214, "c": 9.779}, "sites": [["La", "2g", 0, 0.5, 0.2497], ["Co", "1a", 0, 0, 0], ["Ir", "1b", 0.5, 0.5, 0], ["Ir", "2g", 0, 0.5, 0.6268], ["Si", "1c", 0.5, 0.5, 0.5], ["Si", "1d", 0, 0, 0.5], ["Si", "2g", 0, 0.5, 0.8801]], "relaxed_in": "r²SCAN", "before_relaxation": {"source": "a calculated one from the Alexandria database", "space_group": "P-4m2", "cell": {"a": 4.194, "c": 9.95}, "sites": [["La", "2g", 0, 0.5, 0.2524], ["Co", "1a", 0, 0, 0], ["Ir", "1b", 0.5, 0.5, 0], ["Ir", "2g", 0, 0.5, 0.6273], ["Si", "1c", 0.5, 0.5, 0.5], ["Si", "1d", 0, 0, 0.5], ["Si", "2g", 0, 0.5, 0.8765]]}}, "notes_on_the_results": {"notes": ["Another structure of this formula, one built by analogy with a form of Nd₂Fe₃CoSi₄, in space group P-4m2 too but with its atoms arranged differently, lies 49 meV per atom below the crystal. That structure has a formation energy of −1.007 eV per atom and 17.4 Å³ per atom, and is listed with 10 atoms in its primitive cell. On its own mesh of k-points, that structure's gap is zero in r²SCAN."]}, "run_times": {"relaxation_and_ground_state": ["The learned potential PET-OMat, first guess at the structure, which DFT may not use (10 atoms): 9 s on 4 vCPUs (AMD EPYC).", "r²SCAN single point, 7 runs: from 17 s (10 atoms, 64 k-points, spin-polarised) to 94 s (20 atoms, 98 k-points, spin-polarised, light settings) on 4 vCPUs (Intel Xeon), summing to 4.8 min.", "r²SCAN single point, 9 runs (spin-polarised): from 16 s (10 atoms, 576 k-points) to 69 s (20 atoms, 288 k-points) on 16 vCPUs, summing to 4.6 min.", "r²SCAN relaxation, 3 runs (6 steps): from 9 s (10 atoms, 256 k-points) to 43 s (20 atoms, 135 k-points, spin-polarised) on 16 vCPUs (AMD EPYC), summing to 68 s.", "r²SCAN single point with band energies (20 atoms, 288 k-points, bands at 88 k-points, spin-polarised): 64 s on 16 vCPUs (AMD EPYC).", "r²SCAN single point with density of states (20 atoms, 75 k-points, 600-point k-mesh for the density of states, spin-polarised): 45 s on 16 vCPUs (Intel Xeon).", "r²SCAN+SOC single point with density of states (20 atoms, 75 k-points, 600-point k-mesh for the density of states): 59 s on 16 vCPUs (AMD EPYC).", "Together these used 2.6 vCPU-hours."]}}